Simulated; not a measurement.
{"formula": "FeNiIrGa", "space_group": "F-43m", "property": "magnetic ground state among collinear orders", "method": {"name": "r²SCAN", "program": "dft", "known_error": "On metals of V to Ni other than oxides and halides in our tests, it told rightly whether a magnet has a net moment or is an antiferromagnet in 82 of 96, made strong magnets' net moments 14% too large on average, and gave moments to 13 of 22 that have no magnetic order. Its competing phases and elements may have used any of our builds. Put on one zero, their energies agreed within 0.13 meV per atom in nine of ten, but about one magnetic run in fifty ended in another state."}, "notes": ["The moments are spins alone, and a site's is that within a sphere whose radius is about 0.4 of its atom's shortest bond.", "The values with spin–orbit coupling rest on a further run, with no atom moved and the spins started along c. All the others leave it out.", "Moments that are too large can reverse the polarisation's sign, as they do in iron.", "r²SCAN puts the magnetic metals Cr, Fe and Co too low in energy beside many of their compounds, so one that has been made can seem unstable, most of all where that element is among its competing phases.", "In our tests r²SCAN made most magnetic metals' net moments too large, a few by over half. A weak moment can be several times too large, and even a large one may not be real."], "caution": "Some of these results are doubtful; see the notes after them.", "values": {"magnetic_order": "ferromagnetic", "kind_of_order_is_decided_in_this_method": true, "net_moment_μB_per_formula_unit": 4.07, "magnetisation_T": 0.92, "site_moments_μB": {"Fe": 3.23, "Ni": 0.48, "Ir": 0.44}, "spin_polarisation_at_fermi_level_percent": -58, "with_spin_orbit": {"sizes_of_spin_moments_μB": {"Fe": 3.22, "Ni": 0.52, "Ir": 0.45}, "net_spin_moment_μB_per_formula_unit": 4.12}, "without_it_on_the_same_k_points": {"sizes_of_spin_moments_μB": {"Fe": 3.24, "Ni": 0.53, "Ir": 0.46}, "net_spin_moment_μB_per_formula_unit": 4.17}, "list_of_orders": [{"order": "parallel spins", "energy_meV_per_magnetic_atom": 0}, {"order": "spins opposed in 1/4 of the Fe–Fe pairs at 4.17 Å and half at 5.90 Å", "energy_meV_per_magnetic_atom": 50}, {"order": "spins opposed in half of the Fe–Fe pairs at 4.17 Å and all at 5.90 Å", "energy_meV_per_magnetic_atom": 56}, {"order": "spins opposed in 2/3 of the Fe–Fe pairs at 4.17 Å and 1/3 at 5.90 Å", "energy_meV_per_magnetic_atom": 73}]}, "structure": {"cell": {"a": 5.899}, "sites": [["Fe", "4a", 0, 0, 0], ["Ni", "4c", 0.25, 0.25, 0.25], ["Ir", "4d", 0.75, 0.75, 0.75], ["Ga", "4b", 0.5, 0.5, 0.5]], "relaxed_in": "r²SCAN", "starting_structure": "a calculated one from the Alexandria database"}, "ground_state": {"method": "r²SCAN", "program": "dft", "energy_above_hull_meV_per_atom": 32}, "notes_on_the_results": {"notes": ["By their coarse meshes of k-points, the list's energies can be several meV off.", "The polarisation is averaged over about 0.1 eV, and is negative since it favours the minority spin.", "In a separate calculation of its elastic constants at 0 K, a strain lowered the structure's energy, so it came out mechanically unstable. These values are for it undistorted.", "The search of magnetic orders also led to another form, with space group I-4m2 and 12.84 Å³ per atom, which is 9 meV per atom lower, and which the energy above the hull doesn't count. That form is ferromagnetic, with moments of up to 3.20 μB within atomic spheres.", "This is the lowest state, but for one that is told of below, found from seven collinear starts. The list's distances and energies, per Fe, are from rougher runs with fewer k-points, on the structure relaxed from parallel spins. With the two compared states relaxed and with the full k-points, the best other state of short period (spins opposed in 2/3 of the pairs at 4.17 Å and none at 5.90 Å) lies 36 meV per Fe higher. An order that turns over less often, as with two layers up and two down, or unevenly, as with one spin in four, lies closer to parallel spins, at +30 meV per Fe with the full k-points, but isn't counted as the best other state. The list leaves out further states, from +80 up.", "The best other state, which lay at +80 meV per Fe in the rougher runs, has relaxed into a structure that differs from the ground state's by a strain of up to 5.1%. A start with parallel spins that is relaxed from there ends in another form, 9 meV per atom below the one whose results are given here. So the difference between the orders holds a change of structure, and isn't only a coupling of the spins."]}}